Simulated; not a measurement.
{"formula": "PbMoO4", "space_group": "I4_1/a", "property": "relaxed structure and ground state", "method": {"name": "PBEsol", "program": "dft", "in_general": "The crystal is relaxed with density functional theory in a plane-wave PAW code, using PBEsol, a GGA functional, with spin. DFT starts from a learned potential's guess (PET-MAD or PET-OMat) where that lies near the starting structure, and from the starting structure too where the guess goes far. A few collinear magnetic orders are tried wherever a moment survives, and the relaxation keeps the starting symmetry unless such an order lowers it. All this is at 0 K, for perfectly ordered crystals, without zero-point energy, spin–orbit coupling, a Hubbard U or long-range dispersion forces.", "caveats": ["Spin–orbit coupling, which is left out, may narrow this gap. In our tests on 186 insulators with lead, pooled over methods from PBE and r²SCAN to hybrids and G₀W₀, it took 0.3 eV off the gap in the median, and up to 1.4."]}, "values": {"volume_Å3_per_atom": 14.72, "density_g_per_cm3": 6.91, "formation_energy_eV_per_atom": -1.843, "band_gap_eV": 2.56, "least_direct_gap_eV": 2.7, "magnetic_order": "none"}, "structure": {"origin_choice": 2, "cell": {"a": 5.428, "c": 11.986}, "sites": [["Pb", "4a", 0, 0.25, 0.125], ["Mo", "4b", 0, 0.25, 0.625], ["O", "16f", 0.1408, 0.0161, 0.7069]], "relaxed_in": "PBEsol", "starting_structure": "a measured one from the Crystallography Open Database", "before_relaxation": {"space_group": "I4_1/a", "origin_choice": 2, "cell": {"a": 5.431, "c": 12.106}, "sites": [["Pb", "4a", 0, 0.25, 0.125], ["Mo", "4b", 0, 0.25, 0.625], ["O", "16f", 0.1366, 0.0148, 0.7061]]}}, "measured": ["Measured at an unlisted temperature: a = 5.431 Å and c = 12.106 Å (Leciejewicz, Zeitschrift für Kristallographie 121, 158, 1965; COD 9008105). The relaxed volume is 1.1% smaller. In the measured cell, the relaxed fractional coordinates put every atom within 0.03 Å of its measured place."], "notes_on_the_results": {"notes": ["Relaxed PbMoO₄: space group I4_1/a, 12 atoms in the primitive cell, 14.72 Å³ per atom, 6.91 g/cm³", "Neighbours: Pb has 8 O (4 at 2.59 and 4 at 2.62 Å) [PbO₈ triangular dodecahedron]. Mo has 4 O at 1.78 Å [MoO₄ tetrahedron]. O has 1 Mo at 1.78 Å and 2 Pb at 2.59 and 2.62 Å. The shortest Pb–Mo distance is 3.84 Å.", "Formation energy: −1.843 eV per atom, from fcc Pb (space group Fm-3m), bcc Mo (space group Im-3m) and O₂ molecules.", "Magnetism: no moments survive from a start with parallel spins.", "Band gap (PBEsol): 2.56 eV, indirect, from a point near k = (0.34, 0.4, 0) to a point near k = (0.47, 0.03, 0.08). The least direct gap is 2.70 eV, at a point near k = (0.47, 0.01, 0). Spin–orbit coupling, which is left out, may narrow this gap. In our tests on 186 insulators with lead, pooled over methods from PBE and r²SCAN to hybrids and G₀W₀, it took 0.3 eV off the gap in the median, and up to 1.4. Here k is in the reciprocal axes of the conventional cell."]}, "run_times": {"this_calculation": ["PBEsol single point (12 atoms, 75 k-points, spin-polarised): 11 s on 4 vCPUs (Intel Xeon).", "PBEsol relaxation, 2 runs (12 atoms): 17 s (75 k-points, 7 steps) and 17 s (200 k-points, 2 steps) on 4 vCPUs (Intel Xeon).", "PBEsol single point with band energies, 2 runs (12 atoms, 75 k-points): 7 s (bands at 47 k-points) and 10 s (bands at 51 k-points) on 4 vCPUs (Intel Xeon).", "Together these used 4.1 vCPU-minutes."]}}